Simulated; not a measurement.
{"formula": "LaZnAsO", "space_group": "R-3m", "property": "surface energy and band edges", "of": {"face": "(1 0 -1 4)", "termination": "ZnO, with LaAs at 0.80 Å beneath it as cut"}, "method": {"name": "r²SCAN on a slab, with HSE06 for the band edges that are marked so", "program": "dft", "known_error": "In our tests on ten faces, ionisation energies were on average 0.4 eV off in HSE06 and 0.8 in r²SCAN, and up to 1.1 and 1.7 too low (MgO), and seven faces' affinities 0.3 and 0.4 eV off on average, and up to 0.9 and 1.2; the surface energy is untested."}, "notes": ["The cut breaks 4.2 La–As (3.20 Å), 4.2 La–O (2.45 Å) and 4.2 Zn–As (2.48 Å) bonds per nm², besides 2.1 Zn–Zn (3.01 Å) contacts, for the two new faces together.", "The slab is bare and stoichiometric. A learned potential (PET-OMat) chose its cut and starting positions, from which r²SCAN relaxed it, with its middle held. A reconstruction may have been missed.", "The remaining notes are on the crystal's structure and ground state.", "The gap in r²SCAN is typically 20 to 30% too narrow, by our tests."], "caution": "The crystal's structure or ground state is in some doubt; see the notes after the results.", "structure": {"cell": {"a": 4.102, "c": 32.097}, "sites": [["La", "6c", 0, 0, 0.1196], ["Zn", "6c", 0, 0, 0.3044], ["As", "6c", 0, 0, 0.3857], ["O", "6c", 0, 0, 0.1941]], "relaxed_in": "r²SCAN", "starting_structure": "a calculated one from the Alexandria database", "slab": {"atoms": 48, "thickness_A": 19.5, "surface_cell": {"a": 4.1, "b": 11.7, "gamma": 90.0}}}, "values": {"surface_energy_J_per_m2": 0.54, "ionisation_energy_eV": 3.89, "electron_affinity_eV": 2.64, "ionisation_energy_hse06_eV": 4.05, "electron_affinity_hse06_eV": 2.39, "gap_at_face_eV": 1.25, "tensile_surface_stress_averaged_over_directions_N_per_m": 0.4, "outer_atoms_move_out_from_slab_middle_A": {"O": -0.31, "Zn": -0.52}}, "ground_state": {"method": "r²SCAN", "program": "dft", "energy_above_hull_meV_per_atom": 27, "magnetic_order": "none"}, "notes_on_the_results": {"notes": ["The remaining notes are on the crystal's structure and ground state.", "The crystal lies 27 meV per atom above another structure of this formula, one from the Materials Project in space group P4/nmm."]}, "run_times": {"this_property": ["The learned potential PET-OMat, first guess at the structure, which DFT may not use (8 atoms): 10 s on 4 vCPUs (AMD EPYC).", "The learned potential PET-OMat, screening and relaxations of candidate slabs, 3 runs (at most 128 atoms): from 46 s (1 face) to 3.4 min (13 faces) on 16 vCPUs (AMD EPYC), summing to 5.7 min.", "r²SCAN relaxation in a fixed cell, 2 runs (16 k-points, cell with vacuum): 13 s (16 atoms, 3 steps) and 18 s (8 atoms, 5 steps) on 4 vCPUs (Intel Xeon).", "r²SCAN relaxation in a fixed cell, 4 runs (cell with vacuum): from 20 s (32 atoms, 8 k-points, 6 steps) to 95 s (40 atoms, 18 k-points, 6 steps) on 16 vCPUs, summing to 3.6 min.", "r²SCAN single point, 9 runs: from 6 s (8 atoms, 9 k-points, cell with vacuum) to 44 s (32 atoms, 10 k-points, cell with vacuum) on 4 vCPUs (Intel Xeon), summing to 2.9 min.", "r²SCAN single point, 3 runs (cell with vacuum): from 13 s (24 atoms, 21 k-points) to 38 s (40 atoms, 21 k-points) on 16 vCPUs, summing to 84 s.", "r²SCAN single point with band energies, 3 runs: from 6 s (8 atoms, 50 k-points, bands at 1 k-point) to 21 s (16 atoms, 25 k-points, bands at 16 k-points, cell with vacuum) on 4 vCPUs (Intel Xeon), summing to 36 s.", "r²SCAN single point with band energies, 2 runs (cell with vacuum): 39 s (48 atoms, 10 k-points, bands at 21 k-points) and 86 s (40 atoms, 21 k-points, bands at 24 k-points) on 16 vCPUs.", "HSE06 single point with band energies (8 atoms, 98 k-points, bands at 2 k-points): 15 s on 16 vCPUs (AMD EPYC).", "HSE06 single point, 3 runs (cell with vacuum): from 14 s (8 atoms, 9 k-points) to 91 s (32 atoms, 6 k-points) on 16 vCPUs, summing to 2.9 min.", "Together these used 4.5 vCPU-hours.", "These runs were for 3 cuts of its faces together."]}}